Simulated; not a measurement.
{"formula": "Fe3Si4", "space_group": "C2/m", "property": "magnetocrystalline anisotropy and orbital moments", "method": {"name": "r²SCAN with spin–orbit coupling, in the projected form, by second variation, summed by tetrahedra, without the spins' canting", "program": "dft", "known_error": "On 20 ferromagnetic metals in our tests, given their measured structures and orders, it had the measured easy direction for 16 and the anisotropy constant within a factor of two for 10, but another order can reverse its sign. r²SCAN has no unique form for spins that can tilt. On 60 random magnets with small cells, in the DFT code but with smearing, older PAW data and coarser k-meshes, the spin–orbit part in its multicollinear form, which we trust less, differed from the projected form's by a median of 21%, and had the other sign for 6."}, "notes": ["In the calculated order, spins are parallel out to 3.63 Å, and opposed in all of the Fe2–Fe2 pairs at 4.03 Å and in none of the Fe1–Fe2 pairs at 4.23 Å. An element's sites are numbered as they come in the structure. The real crystal's pattern can be another.", "The anisotropy is for 0 K, and includes the dipolar energy. We haven't tested the orbital moments against measurements.", "The remaining notes are on the crystal's structure and ground state.", "r²SCAN puts the magnetic metals Cr, Fe and Co too low in energy beside many of their compounds, so one that has been made can seem unstable, most of all where that element is among its competing phases.", "r²SCAN can give a metal moments that are too large, or that the real one lacks, and can choose the wrong order."], "values": {"anisotropy_constant_MJ_per_m3": 0.11, "anisotropy_energy_meV_per_magnetic_atom": 0.021, "easy_axis": "[1 0 0.64]", "hard_axis": "b", "direction_is_clear_of_the_k_point_error": true, "orbital_moments_μB": {"spins along [1 0 0.64]": {"Fe1": 0.041, "Fe2": 0.042, "Si2": -0.001}, "spins along c": {"Fe1": 0.052, "Fe2": 0.042, "Si2": -0.002}}}, "structure": {"cell": {"a": 11.083, "b": 3.631, "c": 4.749, "beta": 105.84}, "sites": [["Fe", "2a", 0, 0, 0], ["Fe", "4i", 0.2102, 0, 0.3431], ["Si", "4i", 0.1808, 0, 0.8339], ["Si", "4i", 0.4367, 0, 0.6649]], "relaxed_in": "r²SCAN", "starting_structure": "a guess, made by putting other elements into a known structure and scaling its cell"}, "ground_state": {"method": "r²SCAN", "program": "dft", "energy_above_hull_meV_per_atom": 200, "magnetic_order": "antiferromagnetic"}, "notes_on_the_results": {"notes": ["Spin–orbit coupling is added to the collinear state by second variation. In r²SCAN the spin moments within atomic spheres are Fe1 ±1.91, Fe2 ±2.02, Si2 ±0.06 μB.", "The easiest direction is [1 0 0.64]. Spins along c cost 0.0208 meV per magnetic atom more, and along b, the hardest, 0.0391. The barrier between the first two is K = 0.109 MJ/m³, to within about 0.014 from the k-points and how they are summed.", "In meV per magnetic atom, the energy along c less that along [1 0 0.64] is made of −0.0028 from spin–orbit coupling in second variation with smearing, −0.0053 from removing the smearing and +0.0289 from the dipolar fields between the atoms (without a sample's shape). Half the change in each element's spin–orbit energy is Fe −0.0063, Si +0.0029. That splits what two elements cause together equally between them, and would add up to the first part if second order were exact. The shares leave out what removing the smearing adds, so they are at best a rough guide to which element causes the anisotropy.", "Orbital moments are means over a site's atoms, projected on orthogonalised (Löwdin) atomic orbitals, in second variation, and positive where parallel to the atom's spin.", "The dipolar part is summed over the spin density of the run without spin–orbit coupling. It leaves out each atom's field on itself, taking an atom to be all the points that lie nearest to it. With touching spheres as the atoms, it would be +0.0284 meV per magnetic atom, in place of +0.0289.", "In its projected form, r²SCAN sees the spin density only along the direction that is being tested, so a tilt of the spins away from that direction has no exchange field. Symmetry lets the spins cant when they lie along some of these directions. The projected form leaves out the energy of that canting, which can exceed the whole anisotropy, and reverse its sign.", "The finest k-mesh has 1,800 points. The directions' energies are summed on it by tetrahedra, which have no smearing but converge more slowly with the k-mesh. The density, the spin and orbital moments and the elements' shares have a Gaussian smearing of 0.1 eV. The PAW data and the cutoff, of 561 eV, are the defaults of the DFT code."]}, "run_times": {"this_property": ["r²SCAN single point (14 atoms, 225 k-points, spin-polarised): 35 s on 4 vCPUs (Intel Xeon).", "NumPy and SciPy, dipolar sum over the spin density: 6 s on 4 vCPUs (Intel Xeon).", "r²SCAN single point with force-theorem magnetic anisotropy, continued from the converged state (14 atoms, 225 k-points, 1,800-point k-mesh for the non-self-consistent bands, spin-polarised): 9.2 min on 4 vCPUs (Intel Xeon).", "Together these used 40 vCPU-minutes."]}}